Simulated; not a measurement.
{"formula": "Ti2PtP2", "space_group": "P6_3/mmc", "property": "optical response and colour of a metal", "method": {"name": "r²SCAN", "program": "dft", "known_error": "In our tests on 21 metals, its reflectance near 633 nm missed the measured one by 4 percentage points in the median, but by 19 to 28 in copper, TiN and AuAl₂, and in an earlier test by 38 in VN."}, "notes": ["The spectrum is that of independent particles, without local fields or spin–orbit coupling. The free electrons' damping isn't calculated, but taken as 0.1 eV. The transitions between bands are smeared by 0.1 eV, and their lifetimes, which would smooth peaks and dips, are left out.", "A reflectance is a flat surface's at normal incidence, and the colour is that of its mirror reflection in daylight. They and ε are means over polarisations. The film is free-standing and has that mean ε, and the sunlight is AM1.5G. The sphere is far smaller than the wavelength, and a value for a range is a mean over photon energy.", "The lowest plasmon is taken as the first energy at which ε₁ rises through zero with an ε₂ under 2, or under 5 if that zero is sharp. The strongest peak of energy loss can lie far higher. Over 8 eV ε₁ often grazes zero, so the plasmon can be many eV wide, and another zero could have counted. Its energy hasn't been tested against measurement."], "structure": {"cell": {"a": 3.84, "c": 12.339}, "sites": [["Ti", "4f", "1/3", "2/3", 0.5989], ["Pt", "2b", 0, 0, 0.25], ["P", "2a", 0, 0, 0], ["P", "2c", "1/3", "2/3", 0.25]], "relaxed_in": "r²SCAN", "starting_structure": "a guess, made by putting other elements into a known structure and scaling its cell"}, "values": {"unscreened_plasma_energy_of_free_electrons_eV": 2.49, "polarisation_of_plasmon_and_onset": "none, as they are those of the mean ε", "lowest_plasmon_eV": 19.59, "interband_onset_eV": null, "reflectance_percent": {"450 nm": 49, "550 nm": 47, "633 nm": 54, "650 nm": 54}, "permittivity_at_633_nm": {"ε1": 0.3, "ε2": 19}, "interband_ε2": {"0.5 eV": 50, "0.75 eV": 46, "1 eV": 36, "1.25 eV": 29, "1.5 eV": 27, "2 eV": 18, "3 eV": 10, "5 eV": 8.8}, "colour_CIELAB": {"L*": 76, "a*": 4, "b*": 1, "C*": 4}, "sunlight_absorbed_by_an_opaque_piece_percent": 46, "daylight_through_a_10_nm_film_percent": 26, "width_of_hyperbolic_range_eV": 0.0, "absorption_of_a_small_sphere_in_water_um2_per_um3": {"400 to 700 nm": 17, "700 to 1350 nm": 4.7}, "mean_interband_ε2_from_800_to_2500_nm": 37}, "ground_state": {"method": "r²SCAN", "program": "dft", "energy_above_hull_meV_per_atom": 187, "magnetic_order": "none"}, "notes_on_the_results": {"notes": ["The mean ε₁ first rises through zero at 0.36 eV, but with an ε₂ of 68 that is too damped to count as a plasmon. The lowest zero that is sharp, or has little loss, is the plasmon at 19.59 eV.", "The mean ε₂ of the transitions between bands is already over 1 at 0.3 eV, the lowest energy that is looked at, so no onset is given. A clear window, in which it stays under 1 just above the plasmon, is looked for only where the plasmon lies under 5 eV.", "At 633 nm, by axis, ε is 2.9 + 21i across c and −4.8 + 15i along c. Depending on the polarisation, it reflects 52% across c and 57% along c, a contrast of 4 points by the unrounded values.", "The absorption of a small sphere of it in water has no strong, clear peak between 0.5 and 5 eV, but rises to 58 μm² per μm³ by 5 eV. The sphere's plasmon needs ε₁ near −3.5 and a small ε₂.", "From 5.20 eV to 6.51 eV, ε₁ is negative for one polarisation and positive for another, and that is the widest of several such stretches. But to count as hyperbolic it has to be larger in size than ε₂ in both, and no such range is 0.05 eV wide. Within that stretch it comes nearest at 5.77 eV, where ε is 1.6 + 7.7i across c and −1.7 + 7.8i along c."]}, "run_times": {"this_property": ["r²SCAN single point with independent-particle optics (10 atoms, 484 k-points, 131 bands, k·p interpolation between the k-points): 73 s on 4 vCPUs (AMD EPYC)."]}}